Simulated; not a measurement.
{"formula": "Nb3V3Rh2", "space_group": "R32", "property": "relaxed structure and formation energy", "method": {"name": "r²SCAN", "program": "dft", "known_error": "On alloys and other crystals with few anions or none in our tests, it missed measured formation enthalpies by 0.05 eV per atom and volumes by 1.5% on average. Its competing phases and elements may have used any of our builds. Put on one zero, their energies agreed within 0.13 meV per atom in nine of ten, but about one magnetic run in fifty ended in another state."}, "notes": ["A learned potential took the relaxation's first steps, and DFT finished it. No distortion of lower symmetry was looked for, except any that an order of spins or orbitals brings, so the crystal may be unstable against one.", "The hull is built from a list of measured and predicted phases of these elements, in the same method. Most of those were relaxed by a learned potential and then loosely by DFT, which in a few left the potential's cell as it was.", "In our tests the cohesive energies of 22 transition metals missed by 0.4 eV per atom on average, and a compound carries its elements' errors in proportion.", "The states at the Fermi level are averaged over about 0.1 eV.", "The formation energy is relative to bcc Nb, bcc V and fcc Rh.", "Our list of phases has no other structure of this formula, so none was compared."], "values": {"formation_energy_eV_per_atom": -0.298, "energy_above_hull_meV_per_atom": 43, "cohesive_energy_eV_per_atom": 5.82, "band_gap_eV": 0.0, "states_at_fermi_level_per_eV_per_atom": 0.57, "unenhanced_sommerfeld_coefficient_mJ_per_K2_per_mol_of_atoms": 1.35, "density_g_per_cm3": 8.67, "volume_Å3_per_atom": 15.26, "magnetic_order": "none", "dimensions_of_bonding": 3, "is_polar": false, "nearest_neighbours_Å": {"Nb–V": 2.48, "V–Rh": 2.73}, "neighbours": {"Nb": "6 V (2 at 2.48, 2 at 3.01 and 2 at 3.07 Å), 4 Rh (2 at 2.75 and 2 at 2.81 Å) and 4 Nb (2 at 3.03 and 2 at 3.07 Å)", "V": "6 Nb (2 at 2.48, 2 at 3.01 and 2 at 3.07 Å), 4 Rh (2 at 2.73 and 2 at 2.80 Å) and 4 V (2 at 2.98 and 2 at 3.06 Å)", "Rh": "6 V (3 at 2.73 and 3 at 2.80 Å) and 6 Nb (3 at 2.75 and 3 at 2.81 Å) [icosahedron]"}, "lowest_mixture_of_other_formulas": [{"formula": "Nb3Rh", "space_group": "Pm-3n", "share_of_atoms": 0.5, "formation_energy_eV_per_atom": -0.315, "structure_is_from": "the Materials Project"}, {"formula": "V3Rh", "space_group": "Pm-3n", "share_of_atoms": 0.5, "formation_energy_eV_per_atom": -0.365, "structure_is_from": "the Materials Project"}], "energy_above_that_mixture_meV_per_atom": 43}, "structure": {"cell": {"a": 7.006, "c": 8.613}, "sites": [["Nb", "9d", 0.2534, 0, 0], ["V", "9e", 0.7543, 0, 0.5], ["Rh", "6c", 0, 0, 0.2533]], "relaxed_in": "r²SCAN", "before_relaxation": {"source": "a calculated one from the Open Quantum Materials Database", "space_group": "R32", "cell": {"a": 7.03, "c": 8.638}, "sites": [["Nb", "9d", 0.2531, 0, 0], ["V", "9e", 0.7545, 0, 0.5], ["Rh", "6c", 0, 0, 0.2541]]}}, "notes_on_the_results": {"notes": ["No lower state came from starting with parallel or opposed spins."]}, "run_times": {"relaxation_and_ground_state": ["The learned potential PET-OMat, first guess at the structure, which DFT may not use (8 atoms): 11 s on 4 vCPUs (AMD EPYC).", "r²SCAN single point, 8 runs: from 11 s (8 atoms, 108 k-points, spin-polarised) to 38 s (16 atoms, 128 k-points, spin-polarised, light settings) on 4 vCPUs (AMD EPYC), summing to 2.6 min.", "r²SCAN single point, 3 runs (16 atoms, 128 k-points, spin-polarised, light settings): 26 to 28 s each on 16 vCPUs (AMD EPYC), summing to 81 s.", "r²SCAN relaxation (8 atoms, 500 k-points, 5 steps): 13 s on 16 vCPUs (AMD EPYC).", "r²SCAN single point with band energies (8 atoms, 500 k-points, bands at 213 k-points): 11 s on 16 vCPUs (AMD EPYC).", "Together these used 39 vCPU-minutes."]}}